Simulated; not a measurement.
{"film": "RuSi", "face": "CsCl-type RuSi(110)", "precursor": "RuF5", "co_reactants": ["SiH3CH3"], "about": "A calculated cycle of thermal atomic layer deposition (ALD), in growth on one face of the film itself, so it says nothing of nucleation on another material. Its values are calculated, and use a measurement only where they say so. The precursor and the process may never have been tried, and volatility wasn't calculated. * marks an adsorbed species, (g) a gas and (s) a solid. Formulas show which atoms are joined, and no multiple bonds.", "caveat": "In rev-vdW-DF2's tests of this slab with Cl, CO and an adatom, a finer k-mesh than the energies' moved an energy of adsorption by up to 0.03 eV (1.5%), a wider cell (where the site was the same) by 0.02 eV (1.1%), and more held layers by 0.04 eV (2.2%), where the percentages are of those energies' mean size. The film is taken to be this form of the crystal, though it may grow in another, or be amorphous.", "series": ["Thermal ALD on CsCl-type RuSi(110) with SiH3CH3, in which the metal's precursor changes", "Thermal ALD on CsCl-type RuSi(110) from RuF5, in which the co-reactant changes", "Thermal ALD from RuF5 and SiH3CH3, in which the film or its face changes"], "conditions": "RuF5 at 10 Pa for 2 s, then SiH3CH3 at 100 Pa for 10 s, each followed by 5 s in vacuum. Single RuF5 units are in equilibrium with larger molecules, which are taken to land as such units with no barrier. ", "method": {"slab": "The slab was cut from the crystal at rev-vdW-DF2's lattice (a = 2.931 Å), and is 6.3 Å thick, with its lowest 50% of atoms held and Ru and Si outermost. In rev-vdW-DF2 it had the lowest surface energy of 8 endings of 5 low-index faces that aren't polar, each in its smallest cell, at chemical potentials midway between those of the film's equilibria with its two neighbouring solids.", "dft": "Plane-wave PAW DFT in our DFT code. Each adsorbed fragment and each step was calculated alone on a slab about 11 to 14 Å wide. Learned potentials proposed poses and paths, and rev-vdW-DF2 gave the structures and the adsorbates' harmonic vibrations. r²SCAN+rVV10, optB88-vdW and RPBE are single points on those. optB88-vdW is close kin to rev-vdW-DF2, so their agreement shows little. RPBE has no dispersion, and can leave a molecule unbound on those structures, which acts as a false barrier to its landing, so its kinetics means little for bulky precursors.", "network": "The steps were listed by rule: the loss of each ligand, the scissions of small fragments, chosen transfers of H and of ligands, and the ways to volatile products. A step outside that list may be faster. A metal complex or silane that any of our cycles doses is taken only in the pose in which it lands, even where a step makes it on the face. Some have a form that is lower by 0.2 to about 2 eV, so such a step can be far too slow. No step here joins C* to C2*, which can matter. ", "rates": "Harmonic transition-state theory, on the adsorbates' own modes less a saddle's lowest, with those under 50 cm⁻¹ raised to that, and ideal gases with their full entropy. There's no tunnelling, and equivalent paths count once. Diffusion and a molecule's landing in its adsorbed state are assumed to have no barrier. An atom joins or leaves a solid, with no barrier, as a bare adatom. On a flat face a lone one usually lies well above the solid, so the last ligand may leave more easily at a real step or island. A metal atom can also do so with one of the face's O, as at a kink, and in a further run with one halogen. Either can give etching, which may or may not be real. Where DFT's layers of a compound film's own elements, or of Al or Zn, gather into islands, atoms also pass straight between those and the solids, which can speed etching as well as growth, though a step's values are a lone adatom's. Other atoms first have to leave theirs.", "simulation": "Our own mean-field rate equations, with 15 sites a nm² and nothing fitted to measurements, ran from the clean face for up to 100 cycles. Residues can go on building up for thousands, so even a growth that isn't marked as still changing may later fall, or stop. By-products never return, one with a metal, Si or B but no C or H leaves no faster than its vapour pressure in that functional allows (where it isn't also a reactant, and the calculated solids and 100 Pa of O2 can make it up; RPBE's is often many powers of ten above the others', and can give false etching), and the face keeps its structure. In a cycle, residues stay on top and block the face, and a solid that their chemical potentials favour is only noted. The precursor was also run by itself, on the steps that all its cycles on this face share, and once more with its metal's carbides, nitrides, oxides and phosphides free to grow and one atomic layer of the film within reach. Any carbon of its own can also become graphite, with no barrier, in a third such run, and in no other. In those three its own O, and its N except on a nitride, are crowded as its other fragments are. No other solid has a surface of its own, so the model can miss the growth of an oxide that ends a real window. The cycles ended sooner only where they repeated exactly, or were very slow to integrate. Any others are marked as still changing if their deposit varied by over 5% plus 0.005 atoms a nm² in the last 30, unless they swing. A swing's mean can depend on the time steps. The metal and each calculated compound of the film's two elements can grow, with no barrier to nucleation or to mixing, though a bare metal atom reaches a compound only through its pure solid, and one atomic layer of the earlier film can react in each cycle, or in the whole of a reactant's run by itself. Many windows rest on that depth. Si or B that nothing takes up stays adsorbed, so its dose limits itself by assumption. Bare foreign adatoms that are under 1e-20 a site name no solid, unless the face also holds islands of them, or bare carbon chains. A gas whose solids weren't calculated is assumed to have another halide's vapour pressure: RuF3 takes RhF3's and RuF4 takes RhF4's. In rev-vdW-DF2 at 300 °C, 37 pairs of one metal's like chlorides, bromides and iodides, of which at least one was under 100 Pa, differed by a mean 0.8 powers of ten (6% of the free energy of vaporisation), and Mo's and Rh's fluorides by up to 4.", "crowding": "A fragment's binding weakens as in DFT's layers of it, or of one with the same two or more atoms other than H, and steeply beyond the densest, which a small cell can make too sharp for a large ligand. Any other, and NH3, is raised by the layer's spreading pressure times its van der Waals footprint, and if it's volatile by at most its binding. Any attraction in DFT's layers is left out, unless single atoms gather into islands. A gas with a calculated vapour pressure counts as volatile above 1e-4 Pa, a sharp switch that can itself start or stop the growth. Only this cycle's own layers lend their curves, so another cycle on this face may crowd the same fragment differently. A molecule that may lie on top of the layer takes almost no room, so one that evaporates slowly can pile up past a layer. A metal complex's saddle is raised as its reactants are, and any other by the mean of its two sides. There are no hydrogen bonds between unlike species, so NH3 and H2O are hindered too much. In 5678 of our rev-vdW-DF2 calculations of a fragment or a saddle in a layer of another, made after this rule was chosen, the mean rise was 0.52 eV, and 0.80 eV by this rule, whose mean error was 0.50 eV (77% of the rises' mean size). 40% of those layers were of O, CO, Cl or F, and 75% on pure metals. A full layer can jam, since a step's products need their whole size in it, which can give a false lack of growth. Growth can be very sensitive to those sizes: making one residue 7% smaller cut one cycle's a hundredfold, and giving fragments that differ only in H their own sizes, in place of one, moved some onsets by over 200 K, in several functionals alike. The model also assumes that H crowds only H, that bare metal atoms crowd only each other, that a co-reactant's own O, N, halogen, Si, B, Al or Zn species crowd only each other (but for O beside a halide or oxide precursor), and that all the rest crowd each other. In DFT's layers those groups do crowd each other. The assumption stands in for a real layer's defects and for reactions on top of it, so the groups' amounts can add up to more than a real face holds. One further run has a single group."}, "checks_against_measurements": ["This model missed our pass mark against published processes (70% of each outcome right, and temperatures within 50 K, better than guessing their median and 75% in order). So did an earlier version, whose cases guided its changes. It ran at its own doses, on flat faces, and is fitted to no case, but wasn't built blind to any. Growth counted, self-limited or not, at any temperature that the paper tried, unless one foreign solid stayed favoured. The figures are rev-vdW-DF2's. Its new cases are too few for a pass. Of 6 processes that grew the metal, it grew it in 3, but all of those are just old cases with one more dose. In 6 that grew an oxide or a nitride, it grew no metal, but nothing else either. For 7 precursors, its temperatures of decomposition were a mean 219 K from the published ones (42% of the absolute temperature; +162 K with its sign), or 120 K (23%; +40 K) if their carbon can become graphite, against 85 K for guessing their median. Many of the published ones are only upper bounds, and one is disputed. On the old cases, which are no test of the changes, it grew the metal in 19 of the 24 that did (RPBE in 4, and rev-vdW-DF2 in 2 if every adsorbate crowds every other), and wrongly in 3 of the 11 that didn't. It was off by 78 K (16%; +58 K) in 18 lowest reported temperatures of growth, against 47 K for guessing, and by 267 K (50%; +255 K) in 8 of decomposition, or 126 K (24%; +37 K) with graphite, against 86 K. Temperatures outside 50 to 650 °C count as those ends, and without graphite 9 of the 15 precursors didn't decompose below 650 °C. Most of the processes that grew the metal burn the ligands of Ru, Rh or Ir, and none confirms the model's growth from a chloride, or of a silicide or an aluminide.", "Against the tabulated enthalpies of 26 whole reactions of 12 precursors (halides, carbonyls and RuO₄), for each molecule of precursor, the mean absolute error was 1.57 eV (47% of the mean size) in rev-vdW-DF2, 1.59 (47%) in r²SCAN+rVV10, 1.94 (57%) in optB88-vdW and 1.76 (52%) in RPBE. Every one was too far uphill in every method, so the methods' spread doesn't show this error. VASP repeated three of them in all but RPBE, and was a further 0.05 to 0.36 eV uphill (2% to 13% of the error). In rev-vdW-DF2, 93 differences between them of over 0.3 eV (5.1 on average) were 15% off, and 95% had the right sign. So rev-vdW-DF2 missed our pass mark (0.5 eV and 15%). For 3 that burn two precursors' ligands, the mean absolute error was 5.53 eV (8.9% of the mean size) in rev-vdW-DF2, 4.46 (7.1%) in r²SCAN+rVV10, 5.67 (9.1%) in optB88-vdW and 4.88 (7.8%) in RPBE. So rev-vdW-DF2 missed our pass mark (the same).", "Against 15 barriers of small molecules on Ru, Rh, Ir and NiAl, derived from measurements (three are those of functionals that match molecular beams, one of them RPBE), the mean absolute error was 0.41 eV (46% of the mean size) in rev-vdW-DF2, 0.50 (55%) in r²SCAN+rVV10, 0.35 (39%) in optB88-vdW and 0.16 (18%) in RPBE. On average rev-vdW-DF2 put the 7 from the gas 0.56 eV (77%) too low, the 5 splittings on the surface 0.29 eV (31%) too low and the 3 recombinations 0.28 eV (22%) too high. In rev-vdW-DF2, 29 differences between them of over 0.2 eV (0.87 on average) were 58% off, and 86% had the right sign. So rev-vdW-DF2 missed our pass mark (0.2 eV and 25%, with differences under 50% off and 85% right in sign). RPBE met it. Trends between faces are barely tested. No measured case had a halogen, a precursor or a large ligand, or was on Mo or a silicide.", "Against 9 binding energies of H, O and small molecules on Ru, Rh and Ir, derived from measurements, the mean absolute error was 0.33 eV (29% of the mean size) in rev-vdW-DF2, 0.49 (43%) in r²SCAN+rVV10, 0.33 (29%) in optB88-vdW and 0.29 (25%) in RPBE. In rev-vdW-DF2, all of them were too strong. RPBE's error is mostly that of NH₃ and two alkanes, which it binds too weakly or not at all. In rev-vdW-DF2, 7 differences between them of over 0.2 eV (0.61 on average) were 25% off, and 100% had the right sign. So rev-vdW-DF2 missed our pass mark (0.2 eV and 25%, with differences under 50% off and 85% right in sign). Trends between faces are barely tested. No measured case had a halogen, a precursor or a large ligand, or was on Mo or a compound."], "this_network": {"fragments": 49, "steps": {"with a saddle": 69, "with no saddle on their lowest proposed path": 2, "with an estimated top": 2, "dropped, since a fragment of theirs falls apart by itself": 1, "left out for want of a value": 1}, "layers": 12, "left_out": ["RuF5* + H* → RuF4* + HF*"]}, "how_steps_are_given": "All are for the bare face, and count from reactants that lie apart, so crowding changes them. A rate is the constant times each reactant's coverage, and a landing's is for one site at its dose's pressure. The lists of fastest steps rank only scissions, chosen transfers and desorption, and not additions or most other reverse steps, which may be faster.", "cycle": {"simulation": "rev-vdW-DF2's at 225 °C", "outcome": "self-limited growth, off the film's composition, with solid C favoured; a dose converts or removes nearly all of the main solid within reach, so the amounts may depend on that assumed depth", "its last cycle's balance for each Ru atom, to two figures, without traces but with side reactions, which an endless supply of gas can make huge": "3.8 [RuF5]2(g) + 0.32 RuF5(g) + 4.9 SiH3CH3(g) → 0.5 Ru2Si3(s) + 6.8 RuF4(g) + 0.98 SiF3CH3(g) + 2 SiF4(g) + 0.067 SiHF3(g) + 0.24 SiH2F2(g) + 0.088 SiF2(g) + 1.9 C2H2(g) + 11 H2(g)", "doubt": "For its gases to leave at 225 °C, the model's crowding has to weaken their binding: RuF4's by at least 1.7 eV. On a real face they may stay, or react in another way.", "route": "One closed route along that cycle's net flows, for one unit of Ru2Si3. Others run beside it, so its net reaction needn't be the balance.", "net": {"reaction": "[RuF5]2(g) + 11/2 SiH3CH3(g) → Ru2Si3(s) + 5/2 SiF4(g) + 11/4 C2H2(g) + 55/4 H2(g)", "electronic energy, and free energy at 200, 300 and 400 °C with each gas at 1 bar, in eV": {"rev-vdW-DF2": [-12.39, -20.54, -21.94, -23.36], "r²SCAN+rVV10": [-11.36, -19.52, -20.91, -22.33], "optB88-vdW": [-11.77, -19.93, -21.32, -22.74], "RPBE": [-10.95, -19.1, -20.49, -21.92]}, "by_other_methods": {"about": "Enthalpy at 298 K, partly from measurement. The gases and the solid's free atoms are in each method, in Gaussians, with rev-vdW-DF2's vibrations. It has no spin–orbit coupling, whose lowering of a heavy atom would put deposition further downhill. No rate or simulation uses it. Against the tabulated enthalpies of 12 reductions of gaseous halides and oxides by H₂, the mean absolute error was 0.46 eV (20% of the mean size) in ωB97M-V, 0.55 (23%) in ωB97M(2) and 0.35 (15%) in CCSD(T). So ωB97M-V missed our pass mark (0.5 eV and 15%). On the 26 reactions by which the slabs' methods were checked, the mean absolute error was 0.72 eV (21% of the mean size) in ωB97M-V, 0.85 (25%) in ωB97M(2) and 0.32 (9.4%) in CCSD(T). On the 3 that burn ligands, the mean absolute error was 1.68 eV (2.7% of the mean size) in ωB97M-V, 1.68 (2.7%) in ωB97M(2) and 0.32 (2.1%) in CCSD(T) (on the 1 that gave a value). No scored case had Rh or Ir.", "enthalpy_at_25_°C_eV": {"ωB97M-V": -16.26, "ωB97M(2)": -15.77}}}, "doses": [{"dose": "RuF5", "sum": "[RuF5]2(g) + 5/2 Si* → 2 Ru(s) + 5/2 SiF4(g)", "steps": [{"step": "[RuF5]2(g) → 2 RuF5*", "rev-vdW-DF2": [-6.46, 0.0, 3.6, 3.3, 1.7], "r²SCAN+rVV10": [-6.91, 0.0, 3.6, 3.6, 3.3], "optB88-vdW": [-7.44, 0.0, 3.6, 3.4, 2.2], "RPBE": [-5.09, 0.0, 0.9, -1.3, -2.8]}, {"step": "RuF5* → RuF4* + F*", "times": "2", "rev-vdW-DF2": [-0.75, 0.56, 4.6, 5.6, 6.4], "r²SCAN+rVV10": [-0.25, 0.78, 2.2, 3.6, 4.7], "optB88-vdW": [-0.79, 0.89, 1.0, 2.7, 3.8], "RPBE": [-0.36, 0.99, -0.1, 1.8], "bonds_at_the_saddle": "Ru–F 2.70 Å", "log10_prefactor": 10.5}, {"step": "RuF4* → RuF3* + F*", "times": "2", "rev-vdW-DF2": [-0.65, 0.68, 6.3, 7.6, 8.5], "r²SCAN+rVV10": [-0.85, 0.4, 9.3, 10.0, 10.6], "optB88-vdW": [-0.42, 0.92, 3.8, 5.5, 6.7], "RPBE": [-0.82, 0.66, 6.6, 7.8, 8.7], "bonds_at_the_saddle": "Ru–F 2.73 Å", "log10_prefactor": 13.6}, {"step": "RuF3* → RuF2* + F*", "times": "2", "rev-vdW-DF2": [-0.41, 0.28, 10.5, 11.0, 11.3], "r²SCAN+rVV10": [-0.35, 0.47, 8.5, 9.3, 9.9], "optB88-vdW": [-0.52, 0.22, 11.1, 11.5, 11.8], "RPBE": [-0.44, 0.18, 11.6, 11.9, 12.1], "bonds_at_the_saddle": "Ru–F 2.77 Å", "log10_prefactor": 13.4}, {"step": "RuF2* → RuF* + F*", "times": "2", "rev-vdW-DF2": [-0.79, 0.35, 9.6, 10.3, 10.7], "r²SCAN+rVV10": [-0.63, 0.55, 7.5, 8.6, 9.3], "optB88-vdW": [-0.89, 0.36, 9.5, 10.2, 10.7], "RPBE": [-1.04, 0.21, 11.2, 11.5, 11.8], "bonds_at_the_saddle": "Ru–F 3.04 Å", "log10_prefactor": 13.4}, {"step": "RuF* → Ru* + F*", "times": "2", "rev-vdW-DF2": [0.17, 0.77, 4.2, 5.6, 6.6], "r²SCAN+rVV10": [0.04, 0.81, 3.7, 5.2, 6.3], "optB88-vdW": [0.02, 0.7, 4.9, 6.2, 7.1], "RPBE": [0.15, 0.85, 3.3, 4.9, 6.0], "bonds_at_the_saddle": "Ru–F 2.03 Å", "log10_prefactor": 12.4}, {"step": "Si* + F* → SiF*", "times": "5/2", "rev-vdW-DF2": [-0.93, 0.11, 11.2, 11.4, 11.6], "r²SCAN+rVV10": [-1.11, 0.18, 10.4, 10.8, 11.0], "optB88-vdW": [-0.78, 0.16, 10.7, 11.0, 11.2], "RPBE": [-0.97, 0.18, 10.5, 10.8, 11.0], "bonds_at_the_saddle": "F–Si 2.13 Å", "log10_prefactor": 12.4}, {"step": "SiF* + F* → SiF2*", "times": "5/2", "note": "Its lowest proposed path only rose, with no saddle, so the barrier is a lower bound for that path.", "rev-vdW-DF2": [-0.8, 0.05, 11.6, 11.7, 11.8], "r²SCAN+rVV10": [-0.88, 0.06, 11.6, 11.7, 11.8], "optB88-vdW": [-0.72, 0.07, 11.4, 11.6, 11.7], "RPBE": [-0.76, 0.12, 10.9, 11.1, 11.3], "log10_prefactor": 12.2}, {"step": "SiF2* + F* → SiF3*", "times": "5/2", "rev-vdW-DF2": [-0.6, 0.28, 9.6, 10.2, 10.5], "r²SCAN+rVV10": [-0.76, 0.3, 9.5, 10.1, 10.5], "optB88-vdW": [-0.55, 0.26, 9.9, 10.4, 10.7], "RPBE": [-0.62, 0.28, 9.6, 10.2, 10.5], "bonds_at_the_saddle": "Si–F 3.03 Å", "log10_prefactor": 12.7}, {"step": "SiF3* + F* → SiF4*", "times": "5/2", "note": "Its top is the highest of several saddles.", "rev-vdW-DF2": [0.3, 1.17, -0.1, 2.0, 3.6], "r²SCAN+rVV10": [0.22, 1.16, 0.0, 2.2, 3.7], "optB88-vdW": [0.38, 1.27, -1.2, 1.1, 2.8], "RPBE": [0.06, 1.37, -2.2, 0.3, 2.1], "bonds_at_the_saddle": "Si–F 2.13 Å", "log10_prefactor": 12.3}, {"step": "SiF4* → SiF4(g)", "times": "5/2", "rev-vdW-DF2": [0.2, 0.2, 13.0, 13.1, 13.1], "r²SCAN+rVV10": [0.27, 0.27, 12.4, 12.7, 12.9], "optB88-vdW": [0.28, 0.28, 12.3, 12.7, 12.9], "RPBE": [-0.1, 0.0, 13.0, 13.1, 13.1], "log10_prefactor": 14.9}, {"step": "Ru* → Ru(s)", "times": "2", "reaction_energy_eV": {"rev-vdW-DF2": -1.86, "r²SCAN+rVV10": -1.65, "optB88-vdW": -1.77, "RPBE": -1.63}}]}, {"dose": "SiH3CH3", "sum": "2 Ru(s) + 11/2 SiH3CH3(g) → Ru2Si3(s) + 11/4 C2H2(g) + 55/4 H2(g) + 5/2 Si*", "steps": [{"step": "SiH3CH3(g) → SiH3CH3*", "times": "11/2", "rev-vdW-DF2": [-1.65, 0.0, 5.1, 5.0, 5.0], "r²SCAN+rVV10": [-1.86, 0.0, 5.1, 5.0, 5.0], "optB88-vdW": [-1.47, 0.0, 5.1, 5.0, 5.0], "RPBE": [-0.89, 0.0, 5.1, 5.0, 5.0]}, {"step": "SiH3CH3* → SiH2CH3* + H*, with no saddle by assumption", "times": "11/2", "note": "Many starts of SiH3CH3* fell apart as they relaxed on the learned potential PET-MAD, so the simulation lets it split and rejoin with no saddle, beside any path that has one. DFT didn't test that.", "reaction_energy_eV": {"rev-vdW-DF2": 0.02, "r²SCAN+rVV10": 0.06, "optB88-vdW": -0.01, "RPBE": 0.04}}, {"step": "SiH2CH3* → SiHCH3* + H*", "times": "11/2", "rev-vdW-DF2": [0.23, 0.56, 8.3, 9.2, 9.9], "r²SCAN+rVV10": [0.17, 0.54, 8.5, 9.4, 10.0], "optB88-vdW": [0.32, 0.68, 7.0, 8.1, 9.0], "RPBE": [0.3, 0.66, 7.2, 8.3, 9.1], "bonds_at_the_saddle": "Si–H 3.38 Å", "log10_prefactor": 14.1}, {"step": "SiHCH3* → SiCH3* + H*", "times": "11/2", "rev-vdW-DF2": [0.04, 0.36, 10.5, 11.1, 11.6], "r²SCAN+rVV10": [0.08, 0.45, 9.6, 10.3, 10.9], "optB88-vdW": [0.04, 0.39, 10.3, 10.9, 11.4], "RPBE": [0.04, 0.39, 10.3, 10.9, 11.4], "bonds_at_the_saddle": "Si–H 3.44 Å", "log10_prefactor": 14.3}, {"step": "SiCH3* → CH3* + Si*", "times": "11/2", "rev-vdW-DF2": [0.99, 1.44, -0.5, 1.4], "r²SCAN+rVV10": [1.19, 1.65, -5.4, -2.4, -0.2], "optB88-vdW": [0.97, 1.41, -2.8, -0.2, 1.6], "RPBE": [1.21, 1.68, -5.7, -2.6, -0.4], "bonds_at_the_saddle": "C–Si 2.91 Å", "log10_prefactor": 12.2}, {"step": "CH3* → CH2* + H*", "times": "11/2", "rev-vdW-DF2": [0.42, 0.7, 5.7, 6.7, 7.5], "r²SCAN+rVV10": [0.35, 0.63, 6.4, 7.3, 8.0], "optB88-vdW": [0.51, 0.82, 4.4, 5.6, 6.5], "RPBE": [0.71, 0.94, 4.6, 5.6], "bonds_at_the_saddle": "C–H 1.61 Å", "log10_prefactor": 12.9}, {"step": "CH2* → CH* + H*", "times": "11/2", "rev-vdW-DF2": [0.05, 0.24, 11.1, 11.5, 11.7], "r²SCAN+rVV10": [0.11, 0.29, 10.6, 11.0, 11.3], "optB88-vdW": [0.05, 0.27, 10.8, 11.2, 11.5], "RPBE": [0.11, 0.28, 10.7, 11.2, 11.5], "bonds_at_the_saddle": "C–H 1.60 Å", "log10_prefactor": 13.6}, {"step": "Ru(s) + Si* → RuSi(s)", "times": "2", "reaction_energy_eV": {"rev-vdW-DF2": -1.31, "r²SCAN+rVV10": -1.58, "optB88-vdW": -1.2, "RPBE": -1.47}}, {"step": "2 RuSi(s) + Si* → Ru2Si3(s)", "reaction_energy_eV": {"rev-vdW-DF2": -0.74, "r²SCAN+rVV10": -0.75, "optB88-vdW": -0.87, "RPBE": -0.83}}, {"step": "2 CH* → C2H2*", "times": "11/4", "rev-vdW-DF2": [-0.45, 0.74, 5.1, 6.5, 7.5], "r²SCAN+rVV10": [-0.54, 0.74, 5.1, 6.5, 7.5], "optB88-vdW": [-0.45, 0.76, 4.9, 6.3, 7.3], "RPBE": [-0.65, 0.67, 5.8, 7.1, 8.0], "bonds_at_the_saddle": "C–C 1.99 Å", "log10_prefactor": 13.0}, {"step": "C2H2* → C2H2(g)", "times": "11/4", "rev-vdW-DF2": [1.87, 1.87, -1.9, 1.5, 3.8], "r²SCAN+rVV10": [2.08, 2.08, -4.2, -0.4, 2.2], "optB88-vdW": [1.77, 1.77, -0.8, 2.3, 4.5], "RPBE": [1.11, 1.11, 6.2, 8.1, 9.5], "log10_prefactor": 17.9}, {"step": "2 H* → H2*", "times": "55/4", "rev-vdW-DF2": [0.1, 0.2, 10.9, 11.2, 11.5], "r²SCAN+rVV10": [0.07, 0.17, 11.2, 11.5, 11.7], "optB88-vdW": [0.12, 0.24, 10.4, 10.8, 11.2], "RPBE": [0.05, 0.16, 11.3, 11.6, 11.8], "bonds_at_the_saddle": "H–H 1.32 Å", "log10_prefactor": 12.9}, {"step": "H2* → H2(g)", "times": "55/4", "rev-vdW-DF2": [0.35, 0.35, 11.5, 12.1, 12.4], "r²SCAN+rVV10": [0.48, 0.48, 10.1, 10.9, 11.4], "optB88-vdW": [0.26, 0.26, 12.5, 12.8, 13.1], "RPBE": [0.13, 0.13, 13.0, 13.1, 13.1], "log10_prefactor": 15.1}]}]}, "competing_reactions": {"fastest_steps_of_each_reactant_and_ligand": {"RuF5*": [{"step": "RuF5* → RuF4* + F*", "values": "as above"}, {"step": "RuF5* + Si* → RuF4* + SiF*", "rev-vdW-DF2": [-1.68, 0.61, 3.2, 4.3, 5.1], "r²SCAN+rVV10": [-1.36, 0.8, 1.0, 2.6, 3.6], "optB88-vdW": [-1.57, 0.88, 0.2, 1.9, 3.0], "RPBE": [-1.33, 1.11, -2.2, -0.1, 1.3], "bonds_at_the_saddle": "Ru–F 2.05 Å, F–Si 2.70 Å", "log10_prefactor": 9.6}, {"step": "RuF5* + SiH3* → RuF4* + SiH3F*", "note": "In DFT further bonds parted beyond its top.", "rev-vdW-DF2": [-1.38, 0.89, 0.5, 2.1, 3.2], "r²SCAN+rVV10": [-1.03, 1.19, -2.8, -0.6, 0.9], "optB88-vdW": [-1.22, 1.2, -2.9, -0.7, 0.9], "RPBE": [-0.92, 1.5, -6.1, -3.3, -1.4], "bonds_at_the_saddle": "Ru–F 1.98 Å, F–Si 2.82 Å", "log10_prefactor": 9.9}, {"step": "RuF5* → RuF5(g)", "rev-vdW-DF2": [4.15, 4.15, -27.5, -19.9, -14.7], "r²SCAN+rVV10": [4.54, 4.54, -31.6, -23.4, -17.6], "optB88-vdW": [4.68, 4.68, -33.1, -24.5, -18.6], "RPBE": [3.16, 3.16, -17.0, -11.2, -7.3], "log10_prefactor": 16.6}], "SiH3CH3*": [{"step": "SiH3CH3* → SiH2CH3* + H*, with no saddle by assumption", "values": "as above"}, {"step": "SiH3CH3* → SiH2CH3* + H*", "rev-vdW-DF2": [0.02, 0.36, 10.0, 10.6, 11.1], "r²SCAN+rVV10": [0.06, 0.45, 9.1, 9.9, 10.4], "optB88-vdW": [-0.01, 0.36, 10.0, 10.6, 11.1], "RPBE": [0.04, 0.4, 9.5, 10.2, 10.7], "bonds_at_the_saddle": "Si–H 3.26 Å", "log10_prefactor": 13.8}, {"step": "SiH3CH3* → SiH3CH3(g)", "rev-vdW-DF2": [1.65, 1.65, -0.8, 2.2, 4.2], "r²SCAN+rVV10": [1.86, 1.86, -3.0, 0.4, 2.7], "optB88-vdW": [1.47, 1.47, 1.2, 3.8, 5.6], "RPBE": [0.89, 0.89, 7.3, 8.9, 10.0], "log10_prefactor": 16.7}]}, "the_precursor_alone": {"gases_given_off_less_taken_up_per_nm2": {"RuF5(g)": -11, "SiF4(g)": 7.5, "RuF4(g)": 2.0, "[RuF5]2(g)": -0.13}, "left_on_each_nm2": {"F*": 17}, "doubt": "On a real face they may stay, or react in another way.", "one_of_its_routes": "RuF5(g) → RuF4(g) + F*", "steps": [{"step": "RuF5(g) → RuF5*", "rev-vdW-DF2": [-4.15, 0.0, 1.9, 3.3, 3.7], "r²SCAN+rVV10": [-4.54, 0.0, 0.1, 2.0, 3.2], "optB88-vdW": [-4.68, 0.0, 1.5, 3.7], "RPBE": [-3.16, 0.0, 3.8, 3.7, 3.7]}, {"step": "RuF5* → RuF4* + F*", "values": "as above"}, {"step": "RuF4* → RuF4(g)", "rev-vdW-DF2": [3.77, 3.77, -20.2, -13.4, -8.6], "r²SCAN+rVV10": [3.48, 3.48, -17.1, -10.8, -6.4], "optB88-vdW": [4.17, 4.17, -24.4, -16.8, -11.6], "RPBE": [2.31, 2.31, -4.6, -0.5, 2.4], "log10_prefactor": 19.8}]}, "by_thermodynamics": {"RuF5": {"reaction": "5/2 RuSi(s) + [RuF5]2(g) → 9/2 Ru(s) + 5/2 SiF4(g)", "electronic energy, and free energy at 200, 300 and 400 °C with each gas at 1 bar, in eV": {"rev-vdW-DF2": [-16.35, -17.28, -17.48, -17.66], "r²SCAN+rVV10": [-16.0, -16.94, -17.13, -17.31], "optB88-vdW": [-16.63, -17.57, -17.76, -17.94], "RPBE": [-15.63, -16.57, -16.76, -16.94]}}, "SiH3CH3": {"reaction": "2 RuSi(s) + SiH3CH3(g) → Ru2Si3(s) + H2(g) + CH4(g)", "electronic energy, and free energy at 200, 300 and 400 °C with each gas at 1 bar, in eV": {"rev-vdW-DF2": [-1.07, -1.46, -1.54, -1.63], "r²SCAN+rVV10": [-0.93, -1.32, -1.41, -1.49], "optB88-vdW": [-1.06, -1.45, -1.53, -1.62], "RPBE": [-0.89, -1.28, -1.36, -1.45]}}}}, "simulated_growth": {"about": "Simulated every 25 °C. Growth is the metal's atoms a nm² in the last cycle, and counts from 0.15. That deposit may then still be changing, by tenfold or more. What one reactant deposits otherwise is named at about that share, and etching is a net loss of the metal. Such rates assume an endless supply of gas. Self-limited growth needn't be saturated, since the cycle may clear the residues that stop a reactant by itself. A window is where growth is self-limited, the metal's share of the deposit is within 9 at.% of the film's, the precursor doesn't go on depositing with its residues, and no foreign solid is named. One is named only if it's favoured at the end of every dose (in unlimited growth, of the precursor's), among the elements and the incomplete set of compounds, nearly all binary, that were calculated. The face also has to hold over one atom a nm² of each of its foreign elements, even if only in whole ligands, so a solid may be favoured within a window too. Of several, the one that gains most for each of its atoms is named, though another may be more stable. Where the cycles swing, and no solid passes that test in all of them, one that passes it in over half of them is named. All four functionals put every checked deposition from a halide, a carbonyl or RuO4 too far uphill, by about half of its enthalpy's mean size, so a lack of growth, or etching, may be false even where they agree.", "doubt": "That rate is an upper bound, and the pressure can be several powers of ten off, so any etching, onset or end of growth there is unsure. Near or below the simulated amounts of F*, DFT's layers rebuild the face or react, so their saturation is unsure, and a real face may go on reacting.", "rev-vdW-DF2": {"outcomes": {"50 to 200 °C": "self-limited growth, off the film's composition, with solid C favoured", "225 to 650 °C": "self-limited growth, off the film's composition, with solid C favoured; a dose converts or removes nearly all of the main solid within reach, so the amounts may depend on that assumed depth"}, "°C": [100, 150, 250, 350], "Ru in a cycle": [5.2, 5.4, 5.3, 8.7, 8.9, 9.6, 16], "Si in a cycle": [0, 0.071, 2.0, 13, 13, 14, 24], "Ru from the precursor alone": [0, 0, 0, 0, 0, 0, 0]}, "r²SCAN+rVV10": {"outcomes": {"50 to 225 °C": "self-limited growth, off the film's composition, with solid C favoured", "250 °C": "self-limited growth, with solid C favoured", "275 to 650 °C": "self-limited growth, off the film's composition, with solid C favoured; a dose converts or removes nearly all of the main solid within reach, so the amounts may depend on that assumed depth"}, "°C": [100, 150, 250, 350], "Ru in a cycle": [3.5, 5.7, 5.7, 5.2, 8.2, 1.6, 3.0], "Si in a cycle": [0, 0.0099, 2.5, 4.9, 12, 2.4, 4.5], "Ru from the precursor alone": [0, 0, 0.011, 0, 0, 0, 0]}, "optB88-vdW": {"outcomes": {"50 °C": "no growth of RuSi, with solid C favoured", "75 to 175 °C": "self-limited growth, off the film's composition, with solid C favoured", "200 to 225 °C": "self-limited growth, off the film's composition, with solid C favoured; a dose converts or removes nearly all of the main solid within reach, so the amounts may depend on that assumed depth", "250 to 350 °C": "no growth of RuSi, with solid C favoured; a dose converts or removes nearly all of the main solid within reach, so the amounts may depend on that assumed depth", "375 to 650 °C": "self-limited growth, off the film's composition, with solid C favoured; a dose converts or removes nearly all of the main solid within reach, so the amounts may depend on that assumed depth"}, "°C": [100, 150, 250, 350], "Ru in a cycle": [1.6, 5.7, 7.7, 0.044, 0.05, 0.13, 0.48], "Si in a cycle": [0, 0.086, 3.7, 0.066, 0.075, 0.2, 0.72], "Ru from the precursor alone": [0.027, 0, 0, 0, 0, 0, 0], "at_50_°C_where_the_cycles_give_no_growth": {"left_on_each_nm2": {"RuF5*": 4.1, "SiF2CH3*": 2.1, "SiFCH3*": 1.5, "SiCH3*": 1.2}, "most_limiting_step": "RuF5* → RuF4* + F*, in the dose and purge of SiH3CH3. Its barrier on the bare face is 0.89 eV. Made ten times faster both ways, it raises the growth a few cycles later from 0.032 to 0.3, the most of 14 tried that pile up no residue."}}, "RPBE": {"outcomes": {"50 to 100 °C": "no growth of RuSi, with solid C favoured", "125 to 225 °C": "self-limited growth, off the film's composition, with solid C favoured", "250 °C": "no growth of RuSi, with solid C favoured", "275 to 325 °C": "no growth of RuSi, with solid C favoured; a dose converts or removes nearly all of the main solid within reach, so the amounts may depend on that assumed depth", "350 to 425 °C": "no growth of RuSi; a dose converts or removes nearly all of the main solid within reach, so the amounts may depend on that assumed depth", "450 to 650 °C": "self-limited growth, off the film's composition; a dose converts or removes nearly all of the main solid within reach, so the amounts may depend on that assumed depth"}, "°C": [100, 150, 250, 350], "Ru in a cycle": [0, 1.7, 2.2, 0, 0, 0.017, 0.075], "Si in a cycle": [0, 0, 0.084, 0, 0, 0.025, 0.11], "Ru from the precursor alone": [0, 0, 0, 0, 0, 0, 0], "at_100_°C_where_the_cycles_give_no_growth": {"left_on_each_nm2": {"RuF5*": 3.3, "SiCH3*": 1.9, "SiF2CH3*": 1.8, "SiFCH3*": 1.4}, "most_limiting_step": "RuF5* → RuF4* + F*, in the dose and purge of SiH3CH3. Its barrier on the bare face is 0.99 eV. Made ten times faster both ways, it raises the growth a few cycles later from 8.9e-06 to 0.43, the most of 1 tried that pile up no residue."}}, "rev-vdW-DF2, if every adsorbate crowds every other": {"50 °C": "no growth of RuSi, with solid C favoured", "75 to 375 °C": "no growth of RuSi", "400 to 500 °C": "self-limited growth, off the film's composition; a dose converts or removes nearly all of the main solid within reach, so the amounts may depend on that assumed depth", "525 to 650 °C": "no growth of RuSi"}, "rev-vdW-DF2, if a metal atom can join or leave the film with one halogen, as at a kink": {"50 to 200 °C": "self-limited growth, off the film's composition, with solid C favoured", "225 to 650 °C": "self-limited growth, off the film's composition, with solid C favoured; a dose converts or removes nearly all of the main solid within reach, so the amounts may depend on that assumed depth"}}, "one_simulated_cycle": {"about": "Cycle 15 of rev-vdW-DF2's simulation at 225 °C, on each nm². Only the largest amounts are given.", "doses": [{"dose": "RuF5", "gases_given_off_less_taken_up": {"RuF4(g)": 46, "[RuF5]2(g)": -25, "SiF4(g)": 14, "SiF3CH3(g)": 4.1, "C2H2(g)": 2.6, "RuF5(g)": -2.2, "[RuF5]3(g)": -0.051}, "left_after_its_purge": {"F*": 13, "CHC*": 1.1, "CH2C*": 0.28, "C2*": 0.12}, "change_in_solids": {"Ru(s)": 13, "Ru2Si3(s)": -3.0}}, {"dose": "SiH3CH3", "gases_given_off_less_taken_up": {"H2(g)": 74, "SiH3CH3(g)": -33, "C2H2(g)": 10, "SiF3CH3(g)": 2.5, "SiH2F2(g)": 1.6, "SiF2(g)": 0.58, "SiHF3(g)": 0.44}, "left_after_its_purge": {"Si*": 4.6, "SiCH3*": 4.1, "CH2C*": 2.9, "CHC*": 1.2}, "change_in_solids": {"Ru(s)": -13, "Ru2Si3(s)": 6.4}}]}, "simulated_window_up_to_400_°C": {"rev-vdW-DF2": "none", "r²SCAN+rVV10": "none", "optB88-vdW": "none", "RPBE": "none", "agreement": "No functional has one.", "rev-vdW-DF2, if every adsorbate crowds every other": "none", "rev-vdW-DF2, if the steps whose tops weren't found have no barrier": "none", "rev-vdW-DF2, if a metal atom can join or leave the film with one halogen, as at a kink": "none", "self-limited growth, without the window's other conditions": {"rev-vdW-DF2": "50 to 400 °C", "r²SCAN+rVV10": "50 to 400 °C", "RPBE": "125 to 225 °C"}}}